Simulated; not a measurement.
{"formula": "AgAlTeSe", "space_group": "Cc", "property": "infrared spectrum", "method": {"name": "r²SCAN+rVV10, from the harmonic vibrations at Γ and the Born charges, with the response to a field in r²SCAN", "program": "dft", "known_error": "In our tests of r²SCAN on 200 measured infrared and Raman lines of 41 crystals, half of the frequencies were within 1.6% and nine in ten within 7%, soft ones worst, but no intensity was compared with a measurement."}, "notes": ["By symmetry, the optical modes are 10A′ + 11A″, seen in both Raman and infrared spectra.", "Only a few kinds of bond are examined in naming a mode's motion, so it may also stretch others.", "The lines are at their harmonic, transverse frequencies. Stability away from Γ wasn't calculated. Intensities are areas, averaged over directions and for a mole of the formula as it's written. A relative one has the largest as 100. Brackets give the direction of the field that is absorbed. Only the main shares of the kinetic energy are given.", "The values leave out spin–orbit coupling.", "The remaining notes are on the crystal's structure and ground state.", "r²SCAN+rVV10 puts Cu's and Ag's filled d levels too high, so such a compound's gap is typically 0.6 to 1.1 eV too narrow, and can close."], "caution": "Some of these results are doubtful; see the notes after them.", "structure": {"cell": {"a": 8.705, "b": 8.71, "c": 7.09, "beta": 126.13}, "sites": [["Ag", "4a", 0, 0.1357, 0], ["Al", "4a", 0.023, 0.3859, 0.4986], ["Te", "4a", 0.1528, 0.1362, 0.7495], ["Se", "4a", 0.1247, 0.3927, 0.2487]], "relaxed_in": "r²SCAN+rVV10", "starting_structure": "a calculated one from the Open Quantum Materials Database"}, "values": {"infrared_active_lines": 21, "strongest_line_cm-1": 341, "its_intensity_km_per_mol": 255, "total_intensity_km_per_mol": 963, "highest_polar_longitudinal_frequency_cm-1": 369, "lines": [{"frequency_cm-1": 28, "symmetry": "A′ (⊥ b)", "relative_intensity": 0, "raman_active": true, "kinetic_energy": "Ag 61%, Te 21%, Se 16%"}, {"frequency_cm-1": 28, "symmetry": "A″ (∥ b)", "relative_intensity": 0, "raman_active": true, "kinetic_energy": "Ag 60%, Te 25%"}, {"frequency_cm-1": 56, "symmetry": "A″ (∥ b)", "relative_intensity": 0, "raman_active": true, "kinetic_energy": "Ag 80%"}, {"frequency_cm-1": 59, "symmetry": "A′ (⊥ b)", "relative_intensity": 0, "raman_active": true, "kinetic_energy": "Ag 46%, Te 26%"}, {"frequency_cm-1": 83, "symmetry": "A″ (∥ b)", "relative_intensity": 1, "raman_active": true, "kinetic_energy": "Te 38%, Ag 36%"}, {"frequency_cm-1": 84, "symmetry": "A′ (⊥ b)", "relative_intensity": 2, "raman_active": true, "kinetic_energy": "Ag 36%, Se 29%, Te 20%"}, {"frequency_cm-1": 125, "symmetry": "A″ (∥ b)", "relative_intensity": 3, "raman_active": true, "kinetic_energy": "Te 58%, Ag 34%"}, {"frequency_cm-1": 128, "symmetry": "A′ (⊥ b)", "relative_intensity": 4, "raman_active": true, "kinetic_energy": "Te 49%, Ag 34%"}, {"frequency_cm-1": 133, "symmetry": "A″ (∥ b)", "relative_intensity": 0, "raman_active": true, "kinetic_energy": "Te 71%, Ag 20%"}, {"frequency_cm-1": 133, "symmetry": "A′ (⊥ b)", "relative_intensity": 5, "raman_active": true, "kinetic_energy": "Te 62%, Ag 32%"}, {"frequency_cm-1": 150, "symmetry": "A″ (∥ b)", "relative_intensity": 4, "raman_active": true, "kinetic_energy": "Se 75%, Ag 17%"}, {"frequency_cm-1": 155, "symmetry": "A″ (∥ b)", "relative_intensity": 0, "raman_active": true, "kinetic_energy": "Se 64%, Ag 21%"}, {"frequency_cm-1": 155, "symmetry": "A′ (⊥ b)", "relative_intensity": 9, "raman_active": true, "kinetic_energy": "Se 68%, Ag 18%"}, {"frequency_cm-1": 157, "symmetry": "A′ (⊥ b)", "relative_intensity": 2, "raman_active": true, "kinetic_energy": "Se 76%"}, {"frequency_cm-1": 184, "symmetry": "A″ (∥ b)", "relative_intensity": 0, "raman_active": true, "kinetic_energy": "Se 63%, Te 32%"}, {"frequency_cm-1": 295, "symmetry": "A′ (⊥ b)", "relative_intensity": 88, "raman_active": true, "kinetic_energy": "Al 81%, Te 18%"}, {"frequency_cm-1": 316, "symmetry": "A″ (∥ b)", "relative_intensity": 15, "raman_active": true, "kinetic_energy": "Al 82%"}, {"frequency_cm-1": 325, "symmetry": "A″ (∥ b)", "relative_intensity": 75, "raman_active": true, "kinetic_energy": "Al 88%"}, {"frequency_cm-1": 331, "symmetry": "A′ (⊥ b)", "relative_intensity": 44, "raman_active": true, "kinetic_energy": "Al 77%, Se 22%", "motion": "stretches Al–Se"}, {"frequency_cm-1": 341, "symmetry": "A′ (⊥ b)", "relative_intensity": 100, "raman_active": true, "kinetic_energy": "Al 85%", "motion": "stretches Al–Se"}, {"frequency_cm-1": 355, "symmetry": "A″ (∥ b)", "relative_intensity": 26, "raman_active": true, "kinetic_energy": "Al 89%", "motion": "stretches Al–Se"}]}, "ground_state": {"method": "r²SCAN+rVV10", "program": "dft", "energy_above_hull_meV_per_atom": 25, "magnetic_order": "none"}, "notes_on_the_results": {"notes": ["The second strongest line, at 295 cm⁻¹, is 88% as strong as the strongest, so a small error could make them change places.", "The Born charges, as means over directions and each element's atoms, are 1.10 for Ag, 2.53 for Al, −1.59 for Te and −2.05 for Se. A line's dipole needn't follow from the mean Born charges, since their principal values run from −2.27 to −1.02 for Te and from −2.81 to −1.45 for Se."]}, "run_times": {"this_property": ["r²SCAN+rVV10 finite-difference Γ-point phonons with their ground state (8 atoms, 75 k-points): 64 s on 16 vCPUs (AMD EPYC).", "r²SCAN DFPT permittivity and Born charges with their ground state (8 atoms, 75 k-points, 6×6×6 k-mesh for the density and further k-points of its own for the field's response): 1.9 min on 16 vCPUs (AMD EPYC).", "Together these used 48 vCPU-minutes."]}}